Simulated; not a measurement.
{"formula": "CaAl2Si2O7(OH)2·H2O", "space_group": "Cmcm", "property": "formation and cohesive energy", "units": {"formation energy": "eV per atom", "cohesive energy": "eV per atom"}, "notes": ["The measured volume is a single paper's, mostly at room temperature, and other papers' can differ from it by 1 or 2%.", "These energies are for 0 K, without zero-point motion, and without spin–orbit coupling unless their method names it.", "The starting structure is a measured one from the Crystallography Open Database, with 38 atoms in the primitive cell.", "A method without structure_from relaxed the crystal itself. Its time sums all of its runs on this crystal, with any search of magnetic orders. A method with structure_from starts from that ground state, whose runs its time leaves out, and so does one with relaxed_again_from, which then relaxes the crystal by its own method. Runs on elements and free atoms, which many crystals share, are mostly left out too. Machines differ, so like runs' times can differ severalfold. K-points are counted before symmetry."], "calculated": {"the local density approximation": [{"method": "LDA", "program": "our DFT code", "notes": ["Its PAW files were made for PBE, and in tests two programs' LDA formation energies typically differed by 0.01 eV per atom, and by 0.02 in oxides."], "values": {"formation energy": -2.717}, "volume_above_measured_percent": -3.5, "vCPU_hours": 0.16, "longest_run": "Our DFT code, LDA single point (38 atoms, 30 k-points, spin-polarised): 13 s on 4 vCPUs (AMD EPYC)"}], "GGAs": [{"method": "BLYP", "program": "our DFT code", "values": {"formation energy": -2.41}, "volume_above_measured_percent": 5.7, "vCPU_hours": 0.24, "longest_run": "Our DFT code, BLYP single point (38 atoms, 147 k-points): 22 s on 16 vCPUs (AMD EPYC)"}, {"method": "PBE", "program": "our DFT code", "values": {"formation energy": -2.343}, "volume_above_measured_percent": 3.4, "vCPU_hours": 0.33, "longest_run": "Our DFT code, PBE relaxation (38 atoms, 30 k-points, 7 steps): 30 s on 16 vCPUs (AMD EPYC)"}, {"method": "PBEsol", "program": "our DFT code", "values": {"formation energy": -2.447}, "volume_above_measured_percent": -0.1, "vCPU_hours": 0.31, "longest_run": "Our DFT code, PBEsol single point with band energies (38 atoms, 30 k-points, bands at 58 k-points): 35 s on 16 vCPUs (AMD EPYC)"}, {"method": "revPBE", "program": "our DFT code", "values": {"formation energy": -2.187}, "volume_above_measured_percent": 6.0, "vCPU_hours": 0.16, "longest_run": "Our DFT code, revPBE single point (38 atoms, 30 k-points, spin-polarised): 13 s on 4 vCPUs (AMD EPYC)"}, {"method": "RPBE", "program": "our DFT code", "values": {"formation energy": -2.174}, "volume_above_measured_percent": 6.9, "vCPU_hours": 0.17, "longest_run": "Our DFT code, RPBE single point (38 atoms, 30 k-points, spin-polarised): 15 s on 4 vCPUs (AMD EPYC)"}], "GGAs with dispersion forces": [{"method": "BEEF-vdW", "program": "VASP 6.6.1", "values": {"formation energy": -2.345}, "volume_above_measured_percent": 4.0}, {"method": "optB86b-vdW", "program": "VASP 6.6.1", "values": {"formation energy": -2.496}, "volume_above_measured_percent": 1.1}, {"method": "optB88-vdW", "program": "VASP 6.6.1", "values": {"formation energy": -2.554}, "volume_above_measured_percent": 1.6}, {"method": "PBE+D3", "program": "our DFT code", "values": {"formation energy": -2.418}, "volume_above_measured_percent": 0.9, "vCPU_hours": 0.25, "longest_run": "Our DFT code, PBE+D3 relaxation (38 atoms, 30 k-points, 7 steps): 29 s on 16 vCPUs (AMD EPYC)"}, {"method": "rev-vdW-DF2", "program": "VASP 6.6.1", "values": {"formation energy": -2.486}, "volume_above_measured_percent": 1.3}, {"method": "revPBE+D3", "program": "our DFT code", "values": {"formation energy": -2.338}, "volume_above_measured_percent": 0.8, "vCPU_hours": 0.26, "longest_run": "Our DFT code, revPBE+D3 single point with band energies (38 atoms, 32 k-points, bands at 58 k-points): 36 s on 16 vCPUs (AMD EPYC)"}, {"method": "rVV10", "program": "VASP 6.6.1", "values": {"formation energy": -2.491}, "volume_above_measured_percent": 2.9}, {"method": "vdW-DF-cx", "program": "VASP 6.6.1", "values": {"formation energy": -2.454}, "volume_above_measured_percent": 0.6}, {"method": "vdW-DF2", "program": "VASP 6.6.1", "values": {"formation energy": -2.531}, "volume_above_measured_percent": 6.1}, {"method": "vdW-DF3-opt2", "program": "VASP 6.6.1", "values": {"formation energy": -2.522}, "volume_above_measured_percent": 0.7}], "meta-GGAs": [{"method": "LAK", "program": "VASP 6.6.1", "values": {"formation energy": -2.567}, "volume_above_measured_percent": 0.9}, {"method": "MS2", "program": "VASP 6.6.1", "values": {"formation energy": -2.416}, "volume_above_measured_percent": 0.0}, {"method": "revTPSS", "program": "VASP 6.6.1", "notes": ["In our tests this functional took one or more elements, which it isn't run on, to energies that seem too low by over 0.1 eV per atom. A compound could do the same."], "values": {"formation energy": -2.353}, "volume_above_measured_percent": 1.2}, {"method": "r²SCAN", "program": "our DFT code", "values": {"formation energy": -2.564, "cohesive energy": 5.53}, "volume_above_measured_percent": 0.0, "vCPU_hours": 0.26, "longest_run": "Our DFT code, r²SCAN single point (38 atoms, 147 k-points): 25 s on 16 vCPUs (AMD EPYC)"}, {"method": "r²SCAN", "program": "VASP 6.6.1", "values": {"formation energy": -2.568, "cohesive energy": 5.52}, "volume_above_measured_percent": -0.2}, {"method": "r²SCAN+D3", "program": "our DFT code", "values": {"formation energy": -2.602}, "volume_above_measured_percent": -1.0, "vCPU_hours": 0.31, "longest_run": "Our DFT code, r²SCAN+D3 single point with band energies (38 atoms, 30 k-points, bands at 58 k-points): 39 s on 16 vCPUs (AMD EPYC)"}, {"method": "r²SCAN+D4", "program": "our DFT code", "values": {"formation energy": -2.604}, "volume_above_measured_percent": -0.9, "vCPU_hours": 0.21, "longest_run": "Our DFT code, r²SCAN+D4 single point (38 atoms, 30 k-points, spin-polarised): 21 s on 4 vCPUs (AMD EPYC)"}, {"method": "r²SCAN+rVV10", "program": "our DFT code", "values": {"formation energy": -2.614, "cohesive energy": 5.62}, "volume_above_measured_percent": -0.9, "vCPU_hours": 0.3, "longest_run": "Our DFT code, r²SCAN+rVV10 single point (38 atoms, 30 k-points, spin-polarised): 19 s on 16 vCPUs (Intel Xeon)"}, {"method": "SCAN", "program": "VASP 6.6.1", "values": {"formation energy": -2.596}, "volume_above_measured_percent": -0.8}], "hybrid functionals": [{"method": "B3LYP", "program": "our DFT code", "values": {"formation energy": -2.552}, "volume_above_measured_percent": 2.4, "vCPU_hours": 0.63, "longest_run": "Our DFT code, B3LYP relaxation (38 atoms, 12 k-points, 6 steps): 53 s on 16 vCPUs (Intel Xeon)"}, {"method": "HSE06", "program": "our DFT code", "values": {"formation energy": -2.458}, "volume_above_measured_percent": 0.3, "vCPU_hours": 1.1, "longest_run": "Our DFT code, HSE06 relaxation (38 atoms, 12 k-points, 6 steps): 2.5 min on 16 vCPUs (Intel Xeon)"}, {"method": "HSE06+D3", "program": "our DFT code", "values": {"formation energy": -2.524}, "volume_above_measured_percent": -2.1, "vCPU_hours": 1.2, "longest_run": "Our DFT code, HSE06+D3 relaxation (38 atoms, 12 k-points, 6 steps): 2.2 min on 16 vCPUs (Intel Xeon)"}, {"method": "HSEsol", "program": "our DFT code", "values": {"formation energy": -2.552}, "volume_above_measured_percent": -2.1, "vCPU_hours": 2.5, "longest_run": "Our DFT code, HSEsol relaxation (38 atoms, 12 k-points, 9 steps): 7.1 min on 16 vCPUs (Intel Xeon)"}, {"method": "PBE0", "program": "our DFT code", "values": {"formation energy": -2.468}, "volume_above_measured_percent": 0.2, "vCPU_hours": 0.73, "longest_run": "Our DFT code, PBE0 relaxation (38 atoms, 12 k-points, 5 steps): 71 s on 16 vCPUs (Intel Xeon)"}, {"method": "r²SCAN0", "program": "our DFT code", "values": {"formation energy": -2.62}, "volume_above_measured_percent": -1.6, "vCPU_hours": 0.79, "longest_run": "Our DFT code, r²SCAN0 relaxation (38 atoms, 12 k-points, 7 steps): 79 s on 16 vCPUs (Intel Xeon)"}, {"method": "r²SCANh", "program": "our DFT code", "values": {"formation energy": -2.588}, "volume_above_measured_percent": -0.6, "vCPU_hours": 0.59, "longest_run": "Our DFT code, r²SCANh relaxation (38 atoms, 12 k-points, 6 steps): 42 s on 16 vCPUs (AMD EPYC)"}]}, "without_a_value": [{"methods": ["AM05 in VASP"], "why": "It ran, and gave no value of this that we count. Its report says: Elemental O couldn't be calculated in AM05, so there is no formation energy."}, {"methods": ["OFR2 in VASP"], "why": "Our set-up doesn't run it."}]}